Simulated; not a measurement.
{"material": "AlN with Sc on 50% of the cation sites, with the dopants confined to every second basal plane, stress-free", "wanted": "its permittivity, stiffness and piezoelectric constants", "series": ["AlN with 24 Sc on cation sites, in a cell of 48 formula units, stress-free: the dopants' arrangement changes", "AlN with n Sc on cation sites, in a cell of 48 formula units, with the dopants confined to every second basal plane, stress-free: the number n changes"], "method": "Plane-wave PAW DFT in our DFT code, at 0 K, in a neutral periodic cell of 48 formula units, Al24Sc24N48, with a smooth cutoff centred at 570 eV (510 in HSE06). Structures were searched with the learned potential PET-MAD, and relaxed on the forces of r²SCAN+rVV10. The cell's a and c are relaxed, and it keeps its hexagonal shape. Values in r²SCAN, PBEsol, LDA and HSE06 are each relaxed again in that functional, on its own lattice. Gaps are between the last filled and the first empty level on four k-points that include Γ, after a search for lower electronic states. Optical permittivities and Born charges are by perturbation theory, on k-points that our DFT code refines. The ions' harmonic response, the stiffness and the Berry phases are by finite differences on the k-point (¼, ¼, ¼), and in HSE06 on those four points.", "definitions": "Permittivities are relative and at fixed strain, stiffnesses are at fixed field, and piezoelectric constants are the proper ones. All are those of one domain, with no part from moving walls, hopping defects or a change of phase. Axis 3 is c, from a cation to the anion that it bonds along c, and the tensors are averaged about it. d33f = e33/C33 and e31f = e31 − e33·C13/C33 are a clamped film's, kt² = e33²/(e33² + ε₀·ε33·C33), and the sound speed is the longitudinal one at open circuit. The effective polar frequency is that at which one vibration with all the Born charges' strength would give the ions' part of the permittivity. The shifts are means along axis 3, for a field or a strain along it, and linearity is tested only there. Coordinations are Hoppe's effective ones.", "known_errors": ["Mean errors of r²SCAN+rVV10 against measurements at room temperature, with marks that were set beforehand: undoped wurtzites' stiffness, 5% on 15 values (mark 10%); undoped wurtzites' piezoelectric constants, 17% on 6 values (mark 20%); undoped wurtzites' static permittivity, 8% on 5 values (mark 15%); AlScN's stiffness, 5% on 14 values (mark 10%) and 8% on 6 changes with doping (mark 50%); AlScN's piezoelectric constants e, 10% on 11 values (mark 20%) and 22% on 2 changes with doping (mark 50%); AlScN's piezoelectric constants d, 13% on 7 values (mark 30%); d33 in wurtzite alloys other than AlScN, 57% on 4 values (mark 30%), which misses; their gain in d33, 37% on 6 changes with doping (mark 50%); AlN alloys' coupling, 36% on 7 values (mark 30%) and 65% on 2 changes with doping (mark 50%), which misses; AlN alloys' sound speed, 6% on 5 values (mark 7%) and 20% on 3 changes with doping (mark 50%); AlN alloys' static permittivity, 19% on 8 values (mark 20%); wurtzites' optical permittivity, 12% on 11 values (mark 10%) and 37% on 5 changes with doping (mark 50%), which misses.", "For AlN and its alloys alone, the sizes were off by these amounts: static permittivity −35 to +15% (9 values); constants e −13 to +24% (14 values); constants d −22 to +28% (9 values); coupling −4 to +94% (7 values); stiffness −16 to +14% (19 values); optical permittivity −6 to −3% (3 values).", "Most alloys' measured values are films' or resonators', and laboratories differ by up to about half, so that error may not all be the method's. Strained films, GaN's piezoelectric constants and hosts other than AlN, GaN and ZnO weren't checked against measurements.", "Against denser k-meshes, in three alloys, the semilocal permittivities, stiffnesses and e33 moved by 0.2% at most, and the shears' e by under 2%.", "In 8 polar cells VASP, along our DFT code's patterns of shifts, differed on average by 12.6% in the ions' part of ε33, 1.2% in e33 and 0.3% in C33.", "In 12 nitride alloys, the standard deviation between two or three quasi-random arrangements was 0 to 8% in e33, 1 to 12% in d33f and 0 to 5% in ε33."], "doubts": ["Some of these results are doubtful; see the notes after them."], "phases": {"wurtzite": {"static_permittivity_33": {"r²SCAN+rVV10": 12.13, "r²SCAN": 12.14, "PBEsol": 13.4, "LDA": 13.28, "HSE06": 11.91}, "static_permittivity_11": {"r²SCAN+rVV10": 10.53, "r²SCAN": 10.6, "PBEsol": 11.11, "LDA": 10.89, "HSE06": 10.27}, "optical_permittivity_33": {"r²SCAN+rVV10": 5.4, "r²SCAN": 5.37, "PBEsol": 5.95, "LDA": 5.92, "HSE06": 5.07}, "optical_permittivity_11": {"r²SCAN+rVV10": 5.45, "r²SCAN": 5.43, "PBEsol": 5.95, "LDA": 5.94, "HSE06": 5.11}, "e33_C_per_m2": {"r²SCAN+rVV10": 1.94, "r²SCAN": 1.83, "PBEsol": 2.21, "LDA": 2.4, "HSE06": 1.95}, "e31_C_per_m2": {"r²SCAN+rVV10": -0.58, "r²SCAN": -0.55, "PBEsol": -0.61, "LDA": -0.65, "HSE06": -0.57}, "e15_C_per_m2": {"r²SCAN+rVV10": -0.31, "r²SCAN": -0.3, "PBEsol": -0.3, "LDA": -0.3, "HSE06": -0.29}, "d33_pm_per_V": {"r²SCAN+rVV10": 20.5, "r²SCAN": 18.1, "PBEsol": 32.3, "LDA": 40.6, "HSE06": 20.3}, "d31_pm_per_V": {"r²SCAN+rVV10": -8.2, "r²SCAN": -7.3, "PBEsol": -12.4, "LDA": -15.4, "HSE06": -8.0}, "d15_pm_per_V": {"r²SCAN+rVV10": -4.2, "r²SCAN": -4.0, "PBEsol": -4.0, "LDA": -3.9, "HSE06": -3.8}, "d33f_pm_per_V": {"r²SCAN+rVV10": 9.61, "r²SCAN": 8.89, "PBEsol": 12.96, "LDA": 14.29, "HSE06": 9.71}, "e31f_C_per_m2": {"r²SCAN+rVV10": -1.87, "r²SCAN": -1.71, "PBEsol": -2.34, "LDA": -2.7, "HSE06": -1.86}, "thickness_coupling_kt2_percent": {"r²SCAN+rVV10": 14.8, "r²SCAN": 13.2, "PBEsol": 19.4, "LDA": 22.6, "HSE06": 15.2}, "C33_GPa": {"r²SCAN+rVV10": 202, "r²SCAN": 206, "PBEsol": 170, "LDA": 168, "HSE06": 200}, "C11_GPa": {"r²SCAN+rVV10": 281, "r²SCAN": 279, "PBEsol": 269, "LDA": 283, "HSE06": 283}, "C12_GPa": {"r²SCAN+rVV10": 126, "r²SCAN": 122, "PBEsol": 127, "LDA": 137, "HSE06": 125}, "C13_GPa": {"r²SCAN+rVV10": 134, "r²SCAN": 131, "PBEsol": 133, "LDA": 143, "HSE06": 133}, "C44_GPa": {"r²SCAN+rVV10": 74, "r²SCAN": 74, "PBEsol": 74, "LDA": 79, "HSE06": 78}, "sound_speed_along_c_km_per_s": {"r²SCAN+rVV10": 8.37, "r²SCAN": 8.41, "PBEsol": 7.89, "LDA": 7.88, "HSE06": 8.37}, "gap_eV": {"r²SCAN+rVV10": 3.61, "r²SCAN": 3.61, "PBEsol": 3.26, "LDA": 3.23, "HSE06": 4.54}, "lattice_constants_A": {"r²SCAN+rVV10": [3.321, 5.147], "r²SCAN": [3.323, 5.166], "PBEsol": [3.328, 5.097], "LDA": [3.306, 5.033], "HSE06": [3.324, 5.142]}, "what_explains_them_in_r²SCAN+rVV10": {"c_over_a": 1.55, "mean_u": 0.3912, "least_and_most_buckling_of_a_column_A": [0.42, 0.7], "volume_per_cation_site_A3": 24.57, "density_g_per_cm3": 3.377, "by_element": {"Sc": {"coordination": 3.9, "bond_A": 2.042, "bader_charge_e": 1.87, "born_charge_11_33_e": [3.22, 3.08], "shift_against_N_pm_per_MV_per_cm": 0.34, "shift_against_N_pm_per_percent_of_strain": 1.42}, "Al": {"coordination": 3.9, "bond_A": 1.946, "bader_charge_e": 2.48, "born_charge_11_33_e": [2.61, 2.79], "shift_against_N_pm_per_MV_per_cm": 0.27, "shift_against_N_pm_per_percent_of_strain": 1.24}, "N": {"coordination": 3.8, "bond_A": 1.988, "bader_charge_e": -2.17, "born_charge_11_33_e": [-2.91, -2.94]}}, "effective_polar_frequency_11_33_per_cm": [581, 508], "ions'_part_of_the_permittivity_33": {"linear": 6.73, "between fields of ±1 MV/cm": 6.71}, "with_the_ions_clamped": {"e33_C_per_m2": -0.61, "C33_GPa": 321}, "ions'_part_of_e33_C_per_m2": {"linear": 2.54, "between strains of ±0.5%": 2.55}}}}, "changes": {"from": "AlN with Sc on 50% of the cation sites, stress-free", "the wurtzite phase's static permittivity along c": {"r²SCAN+rVV10": -6.04, "r²SCAN": -4.88, "HSE06": -5.8, "methods_agree_on_the_sign": "yes"}, "the wurtzite phase's e33, in C/m²": {"r²SCAN+rVV10": -2.0, "r²SCAN": -1.77, "HSE06": -1.96, "methods_agree_on_the_sign": "yes"}, "the wurtzite phase's d33 with its plane clamped, in pm/V": {"r²SCAN+rVV10": -22.32, "r²SCAN": -18.82, "HSE06": -22.67, "methods_agree_on_the_sign": "yes"}, "the wurtzite phase's thickness coupling kt², in %": {"r²SCAN+rVV10": -29.1, "r²SCAN": -26.6, "HSE06": -29.5, "methods_agree_on_the_sign": "yes"}, "the wurtzite phase's C33, in GPa": {"r²SCAN+rVV10": 78, "r²SCAN": 76, "HSE06": 79, "methods_agree_on_the_sign": "yes"}}, "r²SCAN+rVV10_structure_of_the_wurtzite_phase": {"cell_A": [[9.962, 0.0, 0.0], [0.0, 11.503, 0.0], [0.0, 0.0, 10.293]], "fractional_positions": {"Sc": "0.0000 0.0000 0.9967; 0.1667 0.2500 0.9967; 0.0000 0.0000 0.4967; 0.1667 0.2500 0.4967; 0.0000 0.5000 0.9967; 0.1667 0.7500 0.9967; 0.0000 0.5000 0.4967; 0.1667 0.7500 0.4967; 0.3334 0.0000 0.9967; 0.5000 0.2500 0.9967; 0.3334 0.0000 0.4967; 0.5000 0.2500 0.4967; 0.3334 0.5000 0.9967; 0.5000 0.7500 0.9967; 0.3334 0.5000 0.4967; 0.5000 0.7500 0.4967; 0.6667 0.0000 0.9967; 0.8334 0.2500 0.9967; 0.6667 0.0000 0.4967; 0.8334 0.2500 0.4967; 0.6667 0.5000 0.9967; 0.8334 0.7500 0.9967; 0.6667 0.5000 0.4967; 0.8334 0.7500 0.4967", "Al": "0.0000 0.1667 0.2533; 0.1666 0.4167 0.2533; 0.0000 0.1667 0.7533; 0.1666 0.4167 0.7533; 0.0000 0.6667 0.2533; 0.1666 0.9167 0.2533; 0.0000 0.6667 0.7533; 0.1666 0.9167 0.7533; 0.3333 0.1667 0.2533; 0.5000 0.4167 0.2533; 0.3333 0.1667 0.7533; 0.5000 0.4167 0.7533; 0.3333 0.6667 0.2533; 0.5000 0.9167 0.2533; 0.3333 0.6667 0.7533; 0.5000 0.9167 0.7533; 0.6666 0.1667 0.2533; 0.8333 0.4167 0.2533; 0.6666 0.1667 0.7533; 0.8333 0.4167 0.7533; 0.6666 0.6667 0.2533; 0.8333 0.9167 0.2533; 0.6666 0.6667 0.7533; 0.8333 0.9167 0.7533", "N": "0.0000 0.0000 0.2059; 0.1667 0.2500 0.2059; 0.0000 0.1667 0.4353; 0.1667 0.4167 0.4353; 0.0000 0.0000 0.7059; 0.1667 0.2500 0.7059; 0.0000 0.1667 0.9353; 0.1667 0.4167 0.9353; 0.0000 0.5000 0.2059; 0.1667 0.7500 0.2059; 0.0000 0.6667 0.4353; 0.1667 0.9167 0.4353; 0.0000 0.5000 0.7059; 0.1667 0.7500 0.7059; 0.0000 0.6667 0.9353; 0.1667 0.9167 0.9353; 0.3333 0.0000 0.2059; 0.5000 0.2500 0.2059; 0.3333 0.1667 0.4353; 0.5000 0.4167 0.4353; 0.3333 0.0000 0.7059; 0.5000 0.2500 0.7059; 0.3333 0.1667 0.9353; 0.5000 0.4167 0.9353; 0.3333 0.5000 0.2059; 0.5000 0.7500 0.2059; 0.3333 0.6667 0.4353; 0.5000 0.9167 0.4353; 0.3333 0.5000 0.7059; 0.5000 0.7500 0.7059; 0.3333 0.6667 0.9353; 0.5000 0.9167 0.9353; 0.6667 0.0000 0.2059; 0.8333 0.2500 0.2059; 0.6667 0.1667 0.4353; 0.8333 0.4167 0.4353; 0.6667 0.0000 0.7059; 0.8333 0.2500 0.7059; 0.6667 0.1667 0.9353; 0.8333 0.4167 0.9353; 0.6667 0.5000 0.2059; 0.8333 0.7500 0.2059; 0.6667 0.6667 0.4353; 0.8333 0.9167 0.4353; 0.6667 0.5000 0.7059; 0.8333 0.7500 0.7059; 0.6667 0.6667 0.9353; 0.8333 0.9167 0.9353"}}, "notes_on_the_results": {"doubts": ["The methods disagree widely on the wurtzite phase's d33 with its plane clamped, in pm/V: from 8.89 to 14.29."]}, "run_times": ["one phase's search with PET-MAD, and its r²SCAN+rVV10 relaxations in our DFT code, 2 runs (96 atoms): 152 to 268 s each on 8 vCPUs (AMD EPYC).", "r²SCAN+rVV10 relaxations and responses to fields and strains, for 1 phase, in our DFT code (96 atoms): 900 s on 16 vCPUs (AMD EPYC).", "the phases relaxed again in r²SCAN, in our DFT code, with steps from PET-MAD (96 atoms): 53 s on 8 vCPUs (AMD EPYC).", "r²SCAN relaxations and responses to fields and strains, for 1 phase, in our DFT code (96 atoms): 657 s on 16 vCPUs (AMD EPYC).", "the phases relaxed again in PBEsol, in our DFT code, with steps from PET-MAD (96 atoms): 57 s on 8 vCPUs (AMD EPYC).", "PBEsol relaxations and responses to fields and strains, for 1 phase, in our DFT code (96 atoms): 508 s on 16 vCPUs (AMD EPYC).", "the phases relaxed again in LDA, in our DFT code, with steps from PET-MAD (96 atoms): 67 s on 8 vCPUs (AMD EPYC).", "LDA relaxations and responses to fields and strains, for 1 phase, in our DFT code (96 atoms): 434 s on 16 vCPUs (AMD EPYC).", "HSE06 relaxations and responses to fields and strains, for 1 phase, in our DFT code (96 atoms): 140 s on one H200."]}